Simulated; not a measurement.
{"formula": "CuGaO2", "space_group": "R-3m", "property": "the optical frequencies, with the atoms that move in each", "method": {"name": "lattice dynamics at Γ, starting from the crystal as relaxed in HSE06", "program": "our DFT code", "run_in": "HSE06", "as_run": ["Our DFT code calculated the vibrations at Γ by perturbation theory in HSE06, for the relaxed crystal."], "in_general": "The harmonic frequencies at the zone centre of the primitive cell are calculated in the ground state's own method and magnetic order, for a metal or an insulator. They leave out the longitudinal shift, anharmonicity and the rest of the zone, so they can't show that a crystal is stable. Against 15 or more crystals' measurements, r²SCAN's and HSE06's highest frequency was typically 2 or 3% off, more if soft. Our DFT code gives the force constants, or VASP the forces on displaced atoms, from which our own scripts take them. The scripts impose the crystal's symmetry and the acoustic sum rule, and find the modes."}, "notes": ["Our DFT code calculated the vibrations at Γ by perturbation theory in HSE06, for the relaxed crystal."], "structure": {"cell": {"a": 2.98, "c": 17.134}, "sites": [["Cu", "3a", 0, 0, 0], ["Ga", "3b", 0, 0, 0.5], ["O", "6c", 0, 0, 0.1082]], "relaxed_in": "HSE06", "starting_structure": "a calculated one from the Materials Project"}, "values": {"lowest_optical_vibration_at_Γ_in_cm⁻¹": 130, "highest_vibration_at_Γ_without_the_longitudinal_shift_in_cm⁻¹": 729}, "notes_on_the_results": {"notes": ["Optical vibrations at Γ in cm⁻¹, each with the element that has the largest share of its kinetic energy: 130 (×2, 60% Cu), 348 (51% Ga), 366 (×2, 100% O), 379 (×2, 76% O), 624 (80% O), 729 (100% O). In a polar crystal these are the transverse frequencies.", "Each element's frequency in cm⁻¹, if one of its atoms moved in every primitive cell, all in step, with the other atoms held, as a root mean square over sites and directions: Cu 212, Ga 234 and O 471. That leaves out the forces between an atom and its own copies, the nearest 3.0 Å away, so an atom that moved alone could be far faster. The root mean square of all the frequencies at Γ, with the three acoustic ones as zero, is 369 cm⁻¹."]}, "run_times": {"this_calculation": ["Our DFT code, HSE06 DFPT Γ-point phonons with their ground state (4 atoms, 432 k-points): 7.9 min on 16 vCPUs (AMD EPYC)."]}}